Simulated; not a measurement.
{"formula": "Sr3ScRhO6", "space_group": "R-3c", "property": "band gap under pressure", "method": {"name": "r²SCAN, from cells of slightly less and more volume with the shape and atoms relaxed, at 0 K", "program": "dft", "known_error": "In our tests of r²SCAN on nine mostly stiff crystals without moments, the gap's dE/d ln V was on average 1.0 eV from the measured one and its dE/dP 7 meV per GPa, though a soft crystal's error per GPa can be many times that."}, "notes": ["The remaining notes are on the crystal's structure and ground state.", "In our tests on compounds of Rh, Ir, Pd, Pt or Au with oxygen or a halogen, the gap in r²SCAN was typically 30 to 50% narrower than HSE06's, which may itself be too wide."], "values": {"gap_slope_with_pressure_meV_per_GPa": 16.4, "gap_slope_with_log_volume_eV": -2.03, "least_direct_gap_slope_with_log_volume_eV": -2.17, "hydrostatic_bulk_modulus_GPa": 124}, "structure": {"cell": {"a": 9.681, "c": 11.036}, "sites": [["Sr", "18e", 0.3695, 0, 0.25], ["Sc", "6a", 0, 0, 0.25], ["Rh", "6b", 0, 0, 0], ["O", "36f", 0.0206, 0.1733, 0.381]], "relaxed_in": "r²SCAN", "starting_structure": "a calculated one from the Materials Project"}, "ground_state": {"method": "r²SCAN", "program": "dft", "energy_above_hull_meV_per_atom": 0, "band_gap_eV": 2.76, "magnetic_order": "none"}, "notes_on_the_results": {"notes": ["With 2% less and more volume (steps of 0.02 in ln V), and the shape and atoms relaxed, the pressure changes by +2.59 and −2.37 GPa, which is a bulk modulus of 124 GPa. Each 1% of volume changes a by 0.36% and c by 0.27%.", "The r²SCAN gap changes by +40 meV when squeezed and by −41 meV when stretched, so dE/d ln V is −2.03 eV and dE/dP is 16.4 meV per GPa.", "The least direct gap changes by +43 meV when squeezed and by −44 meV when stretched, so its dE/d ln V is −2.17 eV and its dE/dP is 17.6 meV per GPa."]}, "run_times": {"this_property": ["r²SCAN relaxation in a fixed cell, 5 runs (22 atoms, 128 k-points): from 9 s (1 step) to 14 s (4 steps) on 16 vCPUs (AMD EPYC), summing to 54 s.", "r²SCAN single point with band energies, 3 runs (22 atoms, bands at 26 k-points): from 15 s (32 k-points) to 20 s (54 k-points) on 4 vCPUs (AMD EPYC), summing to 52 s.", "Together these used 18 vCPU-minutes."]}}